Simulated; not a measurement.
{"formula": "PtSiSb", "space_group": "Pbca", "property": "infrared spectrum", "method": {"name": "r²SCAN, from the harmonic vibrations at Γ and the Born charges", "program": "dft", "known_error": "In our tests of r²SCAN on 200 measured infrared and Raman lines of 41 crystals, half of the frequencies were within 1.6% and nine in ten within 7%, soft ones worst, but no intensity was compared with a measurement."}, "notes": ["By symmetry, the optical modes are 9Ag + 9B1g + 9B2g + 9B3g, seen in Raman spectra alone; 8B1u + 8B2u + 8B3u, seen in infrared spectra alone; and 9Au, seen in neither.", "Only a few kinds of bond are examined in naming a mode's motion, so it may also stretch others.", "The lines are at their harmonic, transverse frequencies. Stability away from Γ wasn't calculated. Intensities are areas, averaged over directions and for a mole of the formula as it's written. A relative one has the largest as 100, and is null where symmetry forbids the line. Brackets give the direction of the field that is absorbed. Only the main shares of the kinetic energy are given.", "The values leave out spin–orbit coupling."], "caution": "Some of these results are doubtful; see the notes after them.", "structure": {"cell": {"a": 6.358, "b": 6.375, "c": 11.552}, "sites": [["Pt", "8c", 0.0114, 0.1188, 0.1064], ["Si", "8c", 0.1449, 0.7344, 0.5739], ["Sb", "8c", 0.1161, 0.0066, 0.3271]], "relaxed_in": "r²SCAN", "starting_structure": "a measured one from the Crystallography Open Database"}, "values": {"infrared_active_lines": 24, "strongest_line_cm-1": null}, "ground_state": {"method": "r²SCAN", "program": "dft", "energy_above_hull_meV_per_atom": 0, "magnetic_order": "none"}, "notes_on_the_results": {"notes": ["In r²SCAN the gap is only 0.21 eV, under the 0.3 eV that we ask of an infrared spectrum. So the spectrum's numbers are only as calculated, and none but the number of lines counts as a value.", "The second strongest line, at 293 cm⁻¹, is 98% as strong as the strongest, so a small error could make them change places.", "The Born charges, as means over directions and each element's atoms, are −4.69 for Pt, 2.86 for Si and 1.83 for Sb. A line's dipole needn't follow from the mean Born charges, since their principal values run from 1.84 to 3.62 for Si and from 0.97 to 2.39 for Sb.", "The remaining notes are on the crystal's structure and ground state.", "The ground state's band edges weren't searched for again with spin–orbit coupling, so its gap with that may be too wide.", "Without spin–orbit coupling, a narrow gap in r²SCAN of a compound of Sb, Te, Hg or Tl can be too wide as well as too narrow."]}, "run_times": {"this_property": ["r²SCAN DFPT Γ-point phonons, permittivity and Born charges with their ground state (24 atoms, 90 k-points, further k-points of its own for the field's response): 6.3 min on 16 vCPUs (Intel Xeon)."]}}